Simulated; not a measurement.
{"formula": "Ni3TeO6", "space_group": "R3", "property": "surface energy and band edges", "of": {"face": "(0 0 0 1)", "terminations": ["Ni, with 3 O at 0.86 Å and Te at 1.83 Å beneath it as cut", "Ni, with 3 O at 0.92 Å beneath it as cut"]}, "method": {"name": "r²SCAN+U (U = 2.4 eV on Ni) on a slab", "program": "dft"}, "notes": ["The cut breaks 26.5 Ni–O (2.13 to 2.17 Å) bonds per nm², for the two new faces together.", "The slab's two sides differ, so its energy and stress are their means, and any pair of numbers is in the order of the terminations.", "With a U, the d or f electrons at a face may have several states, and no other was sought.", "The slab is bare and stoichiometric. A learned potential (PET-OMat) chose its cut.", "The values leave out spin–orbit coupling.", "The remaining notes are on the crystal's structure and ground state.", "In our tests on oxides of divalent Mn or Ni, the gap in r²SCAN with a U was mostly too narrow, by up to 1.8 eV.", "r²SCAN+U can choose the wrong magnetic order, or give one to a crystal that really has none."], "caution": "Some of these results are doubtful; see the notes after them.", "structure": {"cell": {"a": 5.117, "c": 13.805}, "sites": [["Ni", "3a", 0, 0, 0], ["Ni", "3a", 0, 0, 0.2026], ["Ni", "3a", 0, 0, 0.4933], ["Te", "3a", 0, 0, 0.694], ["O", "9b", 0.0309, 0.6916, 0.7641], ["O", "9b", 0.0406, 0.3706, 0.2694]], "relaxed_in": "r²SCAN+U (U = 2.4 eV on Ni)", "starting_structure": "a measured one from the Crystallography Open Database", "slab": {"atoms": 60, "thickness_A": 27.6, "surface_cell": {"a": 5.12, "b": 5.12, "gamma": 120.0}}}, "values": {"mean_surface_energy_J_per_m2": null, "ionisation_energy_eV": null, "electron_affinity_eV": null}, "ground_state": {"method": "r²SCAN+U", "program": "dft", "energy_above_hull_meV_per_atom": 0, "magnetic_order": "antiferromagnetic"}, "notes_on_the_results": {"notes": ["As cut, the slab has an electric field inside, from a polar cut or from charge that passes between its sides, and it wasn't relaxed. Another termination of this face needn't have one. Such a field tilts a slab's levels, and makes its energy depend on its thickness. So its figures are unreliable, and none is given as a value."], "on_the_method": {"known_error": "None applies, since it gives no value."}}, "run_times": {"this_property": ["The learned potential PET-OMat, first guess at the structure, which DFT may not use (20 atoms): 11 s on 4 vCPUs (AMD EPYC).", "The learned potential PET-OMat, screening and relaxations of candidate slabs, 7 runs: from 8 s (at most 96 atoms) to 3.6 min (at most 188 atoms, 7 faces) on 16 vCPUs (AMD EPYC), summing to 13 min.", "r²SCAN+U single point, 10 runs (spin-polarised): from 20 s (60 atoms, 16 k-points, cell with vacuum) to 9.8 min (120 atoms, 44 k-points, cell with vacuum) on 16 vCPUs, summing to 35 min.", "r²SCAN+U single point, 3 runs (20 atoms, spin-polarised): from 45 s (48 k-points) to 58 s (56 k-points) on 4 vCPUs (Intel Xeon), summing to 2.6 min.", "r²SCAN+U single point (180 atoms, 33 k-points, spin-polarised, cell with vacuum): 25 min on 32 vCPUs (Intel Xeon).", "r²SCAN+U single point with band energies (20 atoms, 32 k-points, bands at 1 k-point, spin-polarised): 17 s on 4 vCPUs (Intel Xeon).", "HSE06 single point with band energies (20 atoms, 32 k-points, bands at 1 k-point, spin-polarised): 90 s on 16 vCPUs (AMD EPYC).", "Together these used 27 vCPU-hours.", "These runs were for 4 cuts of its faces together."]}}